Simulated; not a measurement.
{"formula": "YbB6", "space_group": "Pm-3m", "property": "cell", "units": {"volume": "Å³ per atom", "a": "Å"}, "notes": ["A calculated cell leaves out zero-point and thermal expansion, unless its method names them.", "The starting structure is a calculated one from the Materials Project, with 7 atoms in the primitive cell.", "Each ground state has the lowest of a few collinear magnetic orders, which needn't be the real crystal's.", "A method without structure_from relaxed the crystal itself. Its time sums all of its runs on this crystal, with any search of magnetic orders. A method with structure_from starts from that ground state, whose runs its time leaves out, and so does one with relaxed_again_from, which then relaxes the crystal by its own method. Runs on elements and free atoms, which many crystals share, are mostly left out too. Machines differ, so like runs' times can differ severalfold. K-points are counted before symmetry."], "calculated": {"the local density approximation": [{"method": "LDA", "program": "our DFT code", "values": {"volume": 9.55, "a": 4.058}, "magnetic_order": "none", "vCPU_hours": 0.023, "longest_run": "Our DFT code, LDA single point with band energies (7 atoms, 686 k-points, bands at 142 k-points): 4 s on 4 vCPUs (Intel Xeon)"}], "GGAs": [{"method": "AM05", "program": "VASP 6.6.1", "values": {"volume": 9.81, "a": 4.095}, "magnetic_order": "none"}, {"method": "BLYP", "program": "our DFT code", "values": {"volume": 10.21, "a": 4.15}, "magnetic_order": "none", "vCPU_hours": 0.029, "longest_run": "Our DFT code, BLYP single point with band energies (7 atoms, 686 k-points, bands at 348 k-points): 8 s on 4 vCPUs (Intel Xeon)"}, {"method": "PBE", "program": "VASP 6.6.1", "values": {"volume": 10.0, "a": 4.121}, "magnetic_order": "none"}, {"method": "PBE", "program": "our DFT code", "values": {"volume": 10.02, "a": 4.123}, "magnetic_order": "none", "vCPU_hours": 0.022, "longest_run": "Our DFT code, PBE single point with band energies (7 atoms, 686 k-points, bands at 388 k-points): 5 s on 4 vCPUs (AMD EPYC)"}, {"method": "PBEsol", "program": "our DFT code", "notes": ["PBEsol puts Yb's filled 4f levels too high, which narrows the gap of a compound of divalent Yb or closes it, and its volume can be 10% too small."], "values": {"volume": 9.83, "a": 4.097}, "magnetic_order": "none", "vCPU_hours": 0.024, "longest_run": "Our DFT code, PBEsol single point with band energies (7 atoms, 686 k-points, bands at 387 k-points): 5 s on 4 vCPUs (AMD EPYC)"}, {"method": "PBEsol", "program": "VASP 6.6.1", "values": {"volume": 9.82, "a": 4.097}, "magnetic_order": "none"}, {"method": "revPBE", "program": "our DFT code", "values": {"volume": 10.2, "a": 4.149}, "magnetic_order": "none", "vCPU_hours": 0.031, "longest_run": "Our DFT code, revPBE single point with band energies (7 atoms, 686 k-points, bands at 346 k-points): 8 s on 4 vCPUs (Intel Xeon)"}, {"method": "RPBE", "program": "our DFT code", "values": {"volume": 10.26, "a": 4.156}, "magnetic_order": "none", "vCPU_hours": 0.027, "longest_run": "Our DFT code, RPBE single point with band energies (7 atoms, 686 k-points, bands at 347 k-points): 5 s on 4 vCPUs (AMD EPYC)"}], "GGAs with dispersion forces": [{"method": "BEEF-vdW", "program": "VASP 6.6.1", "values": {"volume": 10.08, "a": 4.132}, "magnetic_order": "none"}, {"method": "optB86b-vdW", "program": "VASP 6.6.1", "values": {"volume": 9.94, "a": 4.113}, "magnetic_order": "none"}, {"method": "optB88-vdW", "program": "VASP 6.6.1", "values": {"volume": 9.96, "a": 4.116}, "magnetic_order": "none"}, {"method": "PBE+D3", "program": "our DFT code", "values": {"volume": 9.78, "a": 4.09}, "magnetic_order": "none", "vCPU_hours": 0.026, "longest_run": "Our DFT code, PBE+D3 single point with band energies (7 atoms, 686 k-points, bands at 387 k-points): 8 s on 4 vCPUs (Intel Xeon)"}, {"method": "rev-vdW-DF2", "program": "VASP 6.6.1", "values": {"volume": 9.91, "a": 4.109}, "magnetic_order": "none"}, {"method": "revPBE+D3", "program": "our DFT code", "values": {"volume": 9.73, "a": 4.084}, "magnetic_order": "none", "vCPU_hours": 0.024, "longest_run": "Our DFT code, revPBE+D3 single point with band energies (7 atoms, 686 k-points, bands at 387 k-points): 5 s on 4 vCPUs (AMD EPYC)"}, {"method": "rVV10", "program": "VASP 6.6.1", "values": {"volume": 9.98, "a": 4.119}, "magnetic_order": "none"}, {"method": "vdW-DF-cx", "program": "VASP 6.6.1", "values": {"volume": 9.92, "a": 4.111}, "magnetic_order": "none"}, {"method": "vdW-DF2", "program": "VASP 6.6.1", "values": {"volume": 10.2, "a": 4.149}, "magnetic_order": "none"}, {"method": "vdW-DF3-opt2", "program": "VASP 6.6.1", "values": {"volume": 9.86, "a": 4.102}, "magnetic_order": "none"}], "meta-GGAs": [{"method": "LAK", "program": "VASP 6.6.1", "values": {"volume": 10.06, "a": 4.129}, "magnetic_order": "none"}, {"method": "MS2", "program": "VASP 6.6.1", "notes": ["In our tests on magnetic metals, MS2's runs in VASP on one structure settled in states up to 0.17 eV per atom apart."], "values": {"volume": 9.8, "a": 4.094}, "magnetic_order": "ferromagnetic, undecided"}, {"method": "revTPSS", "program": "VASP 6.6.1", "values": {"volume": 9.8, "a": 4.094}, "magnetic_order": "none"}, {"method": "r²SCAN", "program": "our DFT code", "values": {"volume": 9.92, "a": 4.111}, "magnetic_order": "none", "vCPU_hours": 0.053, "longest_run": "Our DFT code, r²SCAN single point with band energies (7 atoms, 686 k-points, bands at 387 k-points): 11 s on 4 vCPUs (Intel Xeon)"}, {"method": "r²SCAN", "program": "VASP 6.6.1", "values": {"volume": 9.89, "a": 4.106}, "magnetic_order": "none"}, {"method": "r²SCAN", "program": "ABINIT 10.8.3", "values": {"volume": 9.96, "a": 4.116}, "magnetic_order": "none"}, {"method": "r²SCAN+D3", "program": "our DFT code", "values": {"volume": 9.81, "a": 4.095}, "magnetic_order": "none", "vCPU_hours": 0.047, "longest_run": "Our DFT code, r²SCAN+D3 single point with band energies (7 atoms, 686 k-points, bands at 387 k-points): 6 s on 4 vCPUs (AMD EPYC)"}, {"method": "r²SCAN+D4", "program": "our DFT code", "values": {"volume": 9.83, "a": 4.098}, "magnetic_order": "none", "vCPU_hours": 0.043, "longest_run": "Our DFT code, r²SCAN+D4 single point (7 atoms, 500 k-points, spin-polarised, light settings): 7 s on 4 vCPUs (Intel Xeon)"}, {"method": "r²SCAN+rVV10", "program": "our DFT code", "values": {"volume": 9.87, "a": 4.104}, "magnetic_order": "none", "vCPU_hours": 0.07, "longest_run": "Our DFT code, r²SCAN+rVV10 relaxation (7 atoms, 256 k-points, 6 steps): 9 s on 4 vCPUs (AMD EPYC)"}, {"method": "r²SCAN-L", "program": "VASP 6.6.1", "values": {"volume": 9.92, "a": 4.11}, "magnetic_order": "none"}, {"method": "SCAN", "program": "VASP 6.6.1", "values": {"volume": 9.82, "a": 4.097}, "magnetic_order": "none"}], "hybrid functionals": [{"method": "B3LYP", "program": "our DFT code", "values": {"volume": 10.19, "a": 4.148}, "magnetic_order": "none", "vCPU_hours": 0.49, "longest_run": "Our DFT code, B3LYP relaxation (7 atoms, 256 k-points, 5 steps): 38 s on 16 vCPUs (AMD EPYC)"}, {"method": "HSE06", "program": "our DFT code", "values": {"volume": 10.07, "a": 4.131}, "magnetic_order": "none", "vCPU_hours": 0.61, "longest_run": "Our DFT code, HSE06 single point with band energies (7 atoms, 256 k-points, bands at 8 k-points): 72 s on 16 vCPUs (AMD EPYC)"}, {"method": "HSE06+D3", "program": "our DFT code", "values": {"volume": 9.79, "a": 4.093}, "magnetic_order": "none", "vCPU_hours": 0.88, "longest_run": "Our DFT code, HSE06+D3 relaxation (7 atoms, 256 k-points, 4 steps): 95 s on 16 vCPUs (AMD EPYC)"}, {"method": "HSEsol", "program": "our DFT code", "values": {"volume": 9.93, "a": 4.112}, "magnetic_order": "none", "vCPU_hours": 0.49, "longest_run": "Our DFT code, HSEsol relaxation (7 atoms, 256 k-points, 4 steps): 41 s on 16 vCPUs (AMD EPYC)"}, {"method": "PBE0", "program": "our DFT code", "values": {"volume": 10.08, "a": 4.133}, "magnetic_order": "none", "vCPU_hours": 0.66, "longest_run": "Our DFT code, PBE0 relaxation (7 atoms, 256 k-points, 5 steps): 51 s on 16 vCPUs (AMD EPYC)"}, {"method": "r²SCAN0", "program": "our DFT code", "values": {"volume": 10.03, "a": 4.125}, "magnetic_order": "none", "vCPU_hours": 0.93, "longest_run": "Our DFT code, r²SCAN0 single point with band energies (7 atoms, 256 k-points, bands at 8 k-points): 1.9 min on 16 vCPUs (AMD EPYC)"}, {"method": "r²SCANh", "program": "our DFT code", "values": {"volume": 9.97, "a": 4.117}, "magnetic_order": "none", "vCPU_hours": 1.0, "longest_run": "Our DFT code, r²SCANh single point with band energies (7 atoms, 256 k-points, bands at 8 k-points): 89 s on 16 vCPUs (AMD EPYC)"}]}, "without_a_value": [{"methods": ["OFR2 in VASP"], "why": "Our set-up doesn't run it."}]}